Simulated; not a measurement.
{"formula": "Nb14RuIr", "space_group": "Cmmm", "property": "orbital make-up of the electronic states", "method": {"name": "r²SCAN, with Löwdin's projections of the states", "program": "our DFT code", "known_error": "In our tests on 61 crystals, our DFT code and VASP agreed within 0.05 eV on a centre and 1 point on a share nine times in ten, but another choice of orbitals often changes a share by 10 to 60% of itself, and typically moves a centre by 0.1 eV, or by 0.3 for an early metal's d and 0.7 for a metal's p."}, "notes": ["Our DFT code projects the states on free atoms' orbitals, made orthogonal by Löwdin's method, and our own script averages over energy, so counts and shares are approximate.", "A shell's centre is the mean energy of the middle 80% of its filled states, over all its element's atoms, and its marks are the means around their 10% and 90% points. Its count includes its share of the bonds, so a formally empty shell has one too.", "Energies are from the Fermi level, and states are counted down to −12 eV, or −17 for Nb 4d. A shell may have gaps between its marks, so its centre is a mean and needn't be a level. Weight in a distant band can pull a mark far out, and the centre too.", "Densities of states are of both spins, and are converged to about 5%, except beside narrow peaks and in dips. Those at the Fermi level are averaged over about 0.1 eV, so beside a steep edge they take in its tail.", "The rest of the states lies in shells that aren't named, such as most elements' outer s, or in no orbital, as between the atoms. Most metals' empty p shells aren't projected on, so their neighbours' counts and shares take in part of that weight.", "These states are calculated without spin–orbit coupling, which would split Ir 5d."], "values": {"filled_shells": {"Nb 4d": {"electrons_per_atom": 4.2, "centre_eV": -1.87, "lower_mark_eV": -3.8, "upper_mark_eV": -0.4}, "Ru 4d": {"electrons_per_atom": 7.2, "centre_eV": -2.86, "lower_mark_eV": -4.2, "upper_mark_eV": -1.1}, "Ir 5d": {"electrons_per_atom": 7.8, "centre_eV": -3.68, "lower_mark_eV": -4.6, "upper_mark_eV": -1.6}}, "states_at_the_fermi_level_per_eV_per_atom": 0.84, "mean_states_per_eV_per_atom_in_ranges_from_the_fermi_level": {"−1.5 to 0 eV": 1.24, "−0.3 to 0 eV": 0.99, "0 to 0.3 eV": 0.72, "0 to 1.5 eV": 0.76}, "shares_at_the_fermi_level_percent": {"Nb 4d": 80, "Ru 4d": 3, "Ir 5d": 2, "the rest": 14}, "states_at_the_fermi_level_per_eV_per_atom_of_its_element": {"Nb 4d": 0.77, "Ru 4d": 0.42, "Ir 5d": 0.32}}, "structure": {"cell": {"a": 6.504, "b": 9.295, "c": 9.198}, "sites": [["Nb", "2a", 0, 0, 0], ["Nb", "2b", 0.5, 0, 0], ["Nb", "4e", 0.25, 0.25, 0], ["Nb", "4f", 0.25, 0.25, 0.5], ["Nb", "8n", 0, 0.2494, 0.2547], ["Nb", "8o", 0.2521, 0, 0.2588], ["Ru", "2c", 0.5, 0, 0.5], ["Ir", "2d", 0, 0, 0.5]], "relaxed_in": "r²SCAN", "starting_structure": "a calculated one from the Alexandria database"}, "ground_state": {"method": "r²SCAN", "program": "our DFT code", "energy_above_hull_meV_per_atom": 22, "magnetic_order": "none"}, "notes_on_the_results": {"notes": ["Within 1.5 eV of the Fermi level the density of states, per eV and atom and averaged over about 0.1 eV, is highest (1.42) at −0.50 eV. Within 1.5 eV of the Fermi level it is lowest (0.55) at +0.45 eV."]}, "run_times": {"this_property": ["Our DFT code, r²SCAN single point with density of states (16 atoms, 196 k-points, 1,183-point k-mesh for the density of states): 51 s on 16 vCPUs (AMD EPYC)."]}}